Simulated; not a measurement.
{"formula": "BaPdIn3", "space_group": "I4mm", "property": "electric field gradients and quadrupole couplings", "method": {"name": "r²SCAN", "program": "our DFT code", "known_error": "In our tests on 74 crystals, 83 quadrupole couplings of various elements lay typically 10% from the measured ones, and within 25% four times in five, though small ones can be far off."}, "notes": ["The gradients are for atoms at rest. Vzz is the tensor's principal value of largest size. A coupling is the size of eQVzz/h, for the isotope's tabulated quadrupole moment Q (Stone, IAEA, INDC(NDS)-0833, 2021). A site's number counts its element's sites in the structure's order.", "Spin–orbit coupling is left out, which can move the gradients at and beside In. In our tests it moved some heavy elements' by next to nothing, and Bi's in Bi₂Se₃ by over half.", "The gradient at Pd is what is left of large parts that cancel. In our repeats of gradients over 0.3 × 10²¹ V/m² that passed our other checks, our DFT code's and VASP's sizes differed by over a quarter at 3 of 36 sites of Pd and 12 of 55 of Pt."], "caution": "Some of these results are doubtful; see the notes after them.", "structure": {"cell": {"a": 4.814, "c": 11.722}, "sites": [["Ba", "2a", 0, 0, 0], ["Pd", "2a", 0, 0, 0.3687], ["In", "2a", 0, 0, 0.5989], ["In", "4b", 0, 0.5, 0.2582]], "relaxed_in": "r²SCAN", "starting_structure": "a calculated one from the Open Quantum Materials Database"}, "values": {"sites": {"Ba": {"Vzz_1e21_V_per_m2": 5.12, "asymmetry": 0.0, "isotope": "137Ba", "quadrupole_coupling_size_MHz": 29.2, "highest_NQR_line_MHz": 14.6}, "Pd": {"Vzz_1e21_V_per_m2": -0.82, "asymmetry": 0.0, "isotope": "105Pd", "quadrupole_coupling_size_MHz": 13.0, "highest_NQR_line_MHz": 3.9}, "In1": {"Vzz_1e21_V_per_m2": -2.24, "asymmetry": 0.0, "Vzz_axis": "along c (towards a neighbouring Pd)", "isotope": "115In", "quadrupole_coupling_size_MHz": 41.7, "highest_NQR_line_MHz": 6.96}, "In2": {"Vzz_1e21_V_per_m2": 7.81, "asymmetry": 0.18, "Vzz_axis": "at right angles to c", "isotope": "115In", "quadrupole_coupling_size_MHz": 146, "highest_NQR_line_MHz": 24.2}}}, "ground_state": {"method": "r²SCAN", "program": "our DFT code", "energy_above_hull_meV_per_atom": 8, "magnetic_order": "none"}, "notes_on_the_results": {"notes": ["At In1, a coarser mesh of k-points changes the gradient by 11%.", "By Löwdin's projections, In1's p orbital along the axis of Vzz holds 0.70 electrons, and the two across it 0.69 each on average; In2's p orbital along the axis of Vzz holds 0.59 electrons, and the two across it 0.69 each on average. These counts move charge from anions to cations, so they compare only between sites with like neighbours, and to about 0.03 electron. In our tests an imbalance of under 0.2 electron followed the gradient poorly.", "At Ba and Pd, a coarser mesh of k-points may change the gradient by up to a quarter, or by 0.04 × 10²¹ V/m² where it is small.", "The remaining notes are on the crystal's structure and ground state.", "Another structure of this formula, one from Alexandria in space group Cmcm, lies 7 meV per atom below the crystal."]}, "run_times": {"this_property": ["Our DFT code, r²SCAN single point with electric field gradients, 2 runs (5 atoms): 23 s (1,600 k-points) and 37 s (3,087 k-points) on 4 vCPUs (AMD EPYC).", "Our DFT code, r²SCAN single point (5 atoms, 864 k-points): 24 s on 4 vCPUs (AMD EPYC).", "Together these used 5.6 vCPU-minutes."]}}